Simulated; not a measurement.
{"material": "amorphous Si₈₆B₁₄ oxide", "nominal_atomic_percent": {"B": 4.78, "O": 65.87, "Si": 29.35}, "how_its_cells_were_made": "The learned potential PET-MAD-S 1.6 cooled 6 melts of about 99 atoms (starting temperature 4400 to 4500 K) at 120 K/ps, with its pressure corrected to DFT's, to 45% of their starting temperature, and then to 300 K in a few ps. VASP, in r²SCAN+rVV10 without spin, then relaxed each glass's atoms and volume at 0 K. Springs kept the hot anions from pairing. So fast a quench leaves more disorder than a real glass has, and the composition may really crystallise or unmix.", "cell": "Number 1 of 6. One cell's values scatter about the glass's.", "atoms_in_the_cell": {"B": 4, "O": 64, "Si": 29}, "structure": {"method": "A learned potential's quench, last relaxed in r²SCAN+rVV10 by our DFT code.", "cubic_cell_side_angstrom": 11.244, "positions_angstrom": {"B": [[8.64, 8.14, 9.76], [5.65, 3.04, 7.04], [9.18, 0.19, 8.35], [5.26, 7.1, 6.76]], "O": [[2.79, 3.46, 9.66], [5.59, 1.52, 1.46], [8.0, 9.34, 10.05], [3.7, 11.04, 1.24], [0.18, 8.29, 7.11], [8.97, 2.33, 5.19], [10.09, 10.42, 8.17], [9.58, 3.14, 7.72], [7.23, 4.94, 1.28], [7.39, 7.65, 4.42], [1.41, 9.74, 1.41], [4.78, 3.97, 1.4], [4.85, 6.59, 7.94], [5.07, 6.08, 11.15], [3.03, 6.99, 3.59], [10.27, 1.62, 0.61], [1.56, 5.24, 0.12], [9.14, 9.11, 6.18], [8.69, 7.1, 10.66], [1.37, 0.13, 6.15], [8.31, 5.43, 3.69], [2.47, 5.92, 9.04], [0.51, 3.48, 1.6], [7.02, 2.9, 6.96], [4.98, 3.47, 5.92], [5.37, 6.29, 2.5], [9.08, 3.33, 2.64], [3.81, 8.0, 1.32], [9.95, 7.61, 4.2], [0.04, 1.8, 9.41], [2.87, 4.54, 4.56], [9.27, 7.97, 8.57], [10.83, 1.66, 3.29], [2.8, 2.13, 5.58], [11.14, 10.68, 10.71], [6.06, 8.4, 0.16], [4.2, 2.51, 3.53], [9.02, 0.69, 9.63], [5.05, 8.54, 3.76], [7.61, 10.18, 1.33], [1.05, 5.62, 2.88], [8.57, 0.76, 7.27], [8.57, 9.8, 3.78], [0.36, 4.34, 9.09], [1.47, 1.12, 1.51], [0.76, 2.58, 7.07], [2.22, 10.95, 3.59], [10.15, 10.44, 1.85], [2.02, 9.0, 5.28], [8.61, 7.42, 1.99], [5.77, 8.39, 6.5], [11.06, 10.07, 4.53], [10.72, 8.24, 0.51], [2.83, 1.31, 8.1], [10.38, 5.71, 1.05], [2.7, 7.9, 7.45], [8.35, 0.91, 2.96], [5.0, 2.79, 8.23], [5.25, 6.43, 5.54], [3.81, 8.02, 9.9], [1.37, 6.48, 5.5], [5.87, 10.91, 10.84], [4.14, 1.46, 10.41], [6.59, 3.36, 3.21]], "Si": [[5.63, 5.32, 1.22], [2.25, 11.02, 1.96], [6.91, 9.74, 11.21], [9.6, 7.09, 0.75], [1.93, 1.51, 6.76], [1.78, 4.71, 9.83], [9.73, 9.16, 4.69], [11.17, 9.76, 0.8], [10.0, 8.95, 7.52], [5.29, 2.79, 2.4], [3.71, 2.27, 9.08], [11.08, 3.0, 8.33], [5.91, 7.85, 4.94], [8.51, 2.31, 6.77], [10.44, 0.87, 10.43], [8.66, 10.66, 2.44], [4.81, 0.62, 0.36], [4.66, 7.66, 11.22], [3.45, 7.1, 8.61], [8.57, 7.01, 3.56], [4.29, 7.49, 2.78], [1.37, 10.4, 4.86], [3.74, 3.23, 4.92], [7.81, 4.29, 2.67], [0.13, 1.96, 1.77], [2.04, 5.86, 4.14], [9.28, 2.05, 3.62], [1.54, 7.88, 6.33], [0.58, 5.05, 1.42]]}}, "density": {"method": "The volume that VASP's r²SCAN+rVV10 gave after the learned potential's quench.", "known_error": "It was 4% from the measured density (root mean square) in 45 oxide glasses and dense films.", "g_per_cm3": 2.2}, "thermal_conductivity": {"method": "Calculated by the harmonic theory of Allen and Feldman, in r²SCAN+rVV10 without spin, by our plane-wave PAW DFT code. That relaxed the cell's atoms again at its volume, to 0.003 eV/Å, and found its force constants by perturbation theory, at 500 eV and Γ. They were interpolated to 4×4×4 wavevectors, with the long-ranged forces of the Born charges. A mode's diffusivity sums its couplings to the others by the heat flux, and we gave that sum's delta function a Gaussian's standard deviation of 1.6 meV, which is four spacings of the lower half of the modes. The modes have Bose–Einstein statistics, and the structure is frozen at every temperature. Anharmonicity, the long free paths of sound waves, any electrons' heat and a film's interfaces are left out.", "known_error": "It usually reads low, and it failed its check on films. For about 55 bulk oxide glasses at room temperature, it gave a median 0.8 of the measured value, and 0.65 to 1.1 for eight in ten. About a quarter of those were measured as diffusivities, which we multiplied by our own heat capacities. For 19 oxide and nitride films the median was 0.8 too, but that range was 0.5 to 1.6, and it predicted the changes between one laboratory's films no better than assuming none. In–Zn and In–Ga–Zn oxides read 0.45 to 0.75, and no oxide of Hf or Zr could be checked. Other temperatures are nearly unchecked, and the cold values can be much lower still, as Si₃N₄'s was at 100 K.", "at_300_k_w_per_m_k": 0.979, "along_x_y_and_z_at_300_k_w_per_m_k": [0.862, 0.902, 1.17], "by_temperature_w_per_m_k": {"100 K": 0.494, "150 K": 0.683, "200 K": 0.814, "250 K": 0.909, "300 K": 0.979, "400 K": 1.08, "500 K": 1.14, "600 K": 1.17}}, "dielectric_response": {"method": "Perturbation theory in r²SCAN+rVV10 by our DFT code, on a shifted 2×2×2 mesh, with the ions' part from the harmonic modes at Γ. One soft mode can dominate that part in a cell.", "known_error": "These weren't themselves checked against measurements. In 356 oxide cells both constants were a median 2% above those of a method in VASP, whose static constant erred by about 25% against measured oxides. That one was 1.6 to 1.8 times too high for five of nine films with much La or Zr, and only 0.4 to 0.6 of the four highest measured constants, those of Nb₂O₅, SrTa₂O₆, LaLuO₃ and a bismuth borate.", "electronic_dielectric_constant": 2.14, "static_dielectric_constant": 3.79, "mean_born_charges_e": {"B": 2.17, "O": -1.6, "Si": 3.23}}, "run_times": ["r²SCAN+rVV10 relaxation, perturbation theory with a field and Allen–Feldman sums in our DFT code (97 atoms): 440 s on 16 vCPUs (AMD EPYC)."]}